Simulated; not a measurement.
{"formula": "BaV3(BO3)4", "space_group": "P1", "property": "effective masses", "method": {"name": "r²SCAN+U without spin–orbit coupling or phonons, as the bare bands' conductivity masses, averaged over each edge's carriers at 300 K", "program": "The DFT code and BoltzTraP2 26.3.1"}, "notes": ["A carrier's mass is the harmonic mean over directions.", "The distance to the next band is the least at one k-point, among the states within 0.1 eV of the edge.", "A density-of-states mass is that of one band with both spins which would hold as many carriers.", "The moments are held in their order, which a real crystal may have lost at 300 K. Another order, even of nearly the same energy, can halve or double a heavy mass.", "Values are capped at 50 mₑ. A heavier mass is only rough, and the interpolation's noise can make it far too light.", "These masses can depend strongly on the U, and with the same U two codes differed by a quarter in one of our tests. Real carriers in such a crystal may hop as small polarons, which are left out.", "Coordinates of k are in the reciprocal axes of the conventional cell.", "The remaining notes are on the crystal's structure and ground state.", "In our tests on oxides, the gap in r²SCAN with a U missed measured ones by 0.5 eV on average, and was about as often too wide as too narrow.", "r²SCAN+U can choose the wrong magnetic order, or give one to a crystal that really has none.", "With a U, an order of the d orbitals can distort a crystal far more than it really does."], "caution": "Some of these results are doubtful; see the notes after them.", "structure": {"cell": {"a": 6.088, "b": 6.166, "c": 6.182, "alpha": 103.59, "beta": 103.27, "gamma": 102.89}, "sites": [["Ba", "1a", 0, 0, 0], ["V", "1a", 0.4389, 0.9916, 0.5547], ["V", "1a", 0.5517, 0.4365, 0.9904], ["V", "1a", 0.993, 0.5435, 0.441], ["B", "1a", 0.0569, 0.4976, 0.9378], ["B", "1a", 0.4976, 0.9328, 0.0586], ["B", "1a", 0.502, 0.4975, 0.5034], ["B", "1a", 0.9381, 0.0529, 0.4995], ["O", "1a", 0.0242, 0.6023, 0.7735], ["O", "1a", 0.0844, 0.9072, 0.4943], ["O", "1a", 0.245, 0.4036, 0.981], ["O", "1a", 0.3507, 0.631, 0.4954], ["O", "1a", 0.3988, 0.9736, 0.2324], ["O", "1a", 0.4966, 0.0788, 0.9132], ["O", "1a", 0.5077, 0.3578, 0.6549], ["O", "1a", 0.6003, 0.7582, 0.0157], ["O", "1a", 0.6462, 0.4931, 0.3574], ["O", "1a", 0.7666, 0.0142, 0.6031], ["O", "1a", 0.9029, 0.4786, 0.0734], ["O", "1a", 0.9744, 0.2255, 0.3981]], "relaxed_in": "r²SCAN+U (U = 1 eV on V)", "starting_structure": "a calculated one from the Alexandria database"}, "values": {"electron_mass_mₑ": 25, "electron_masses_by_direction_mₑ": {"at 17° from a": 15, "at 21° from [101]": 24, "at 6° from the normal to the ac plane": "over 50"}, "electron_density_of_states_mass_mₑ": 9.3, "effective_density_of_conduction_states_at_300_K_per_cm3": 7.1e+20, "conduction_bottom_at": "zone-boundary point k = (0.5, 0, 0)", "distance_to_the_next_conduction_band_of_its_spin_eV": 0.01, "distance_to_the_conduction_bottom_of_the_other_spin_eV": 1.21, "hole_mass_mₑ": 12, "hole_masses_by_direction_mₑ": {"at 10° from [10−1]": 6.9, "at 7° from the normal to the ac plane": 16, "at 13° from [101]": 27}, "hole_density_of_states_mass_mₑ": 9.4, "effective_density_of_valence_states_at_300_K_per_cm3": 7.2e+20, "valence_top_at": "near k = (0.45, −0.39, 0)", "distance_to_the_next_valence_band_of_its_spin_eV": 0.02, "distance_to_the_valence_top_of_the_other_spin_eV": 1.48}, "ground_state": {"method": "r²SCAN+U", "program": "dft", "energy_above_hull_meV_per_atom": 73, "magnetic_order": "ferromagnetic"}, "notes_on_the_results": {"notes": ["Electrons, whose edge lies at the zone-boundary point k = (0.5, 0, 0): 14.9 mₑ at 17° from a, 23.5 at 21° from [101] and 79 at 6° from the normal to the ac plane, with a harmonic mean of 24.5. Their density-of-states mass, that of one band with both spins which would hold as many carriers as all their valleys do, is 9.32 mₑ. At the edge's own wavevector, the next band of its spin lies 0.16 eV higher. Among the states within 0.1 eV of the edge, that vertical distance falls to about 0.01 eV. The other spin's edge lies about 1.21 eV higher.", "HSE06 puts the conduction bottom at zone-boundary point k = (0.5, 0.5, −0.5), so the electrons' masses may differ from these.", "HSE06 puts the valence top near k = (−0.48, 0.33, 0.01), so the holes' masses may differ from these.", "The gap of these bands, 0.28 eV, is well under HSE06's, 1.29, but HSE06 can overstate the gaps of such compounds, so either may be the nearer.", "The real crystal may be a metal, without these band edges.", "The remaining notes are on the crystal's structure and ground state.", "The crystal's relaxation began in space group R32 with 20 atoms in the primitive cell, and didn't keep that symmetry."], "on_the_method": {"known_error": "We have no test on magnets or on bands as narrow as its electrons' and holes', whose masses depend strongly on the functional and the U, and whose real carriers often hop as small polarons."}}, "run_times": {"this_property": ["r²SCAN+U single point with band energies, 5 runs (20 atoms, 210 k-points, spin-polarised): from 44 s (bands at 1 k-point) to 1.8 min (bands at 320 k-points) on 16 vCPUs (AMD EPYC), summing to 7.1 min.", "BoltzTraP2, band interpolation and Boltzmann transport (20 atoms, 6 bands, 411 irreducible k-points): 8 s on 4 vCPUs (AMD EPYC).", "Together these used 1.9 vCPU-hours."]}}